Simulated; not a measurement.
{"formula": "K2AgSb", "space_group": "Cmcm", "property": "Seebeck coefficient against doping and temperature", "of": {"carriers": "electrons"}, "method": {"name": "Boltzmann equation at a constant relaxation time, on r²SCAN's bands with spin–orbit coupling and without rVV10", "program": "The DFT code and BoltzTraP2 26.3.1", "known_error": "In our only tests with gaps over 1 eV in r²SCAN, on three oxides and TiCoSb, whose gaps reach 2.2 eV, it fell short of all 14 measured coefficients, typically by a third."}, "notes": ["BoltzTraP2 interpolated the bands from 170 k-points that symmetry leaves distinct, and misses further points near the edges by about 1 meV.", "Each mass is that of one parabolic band with as many electrons and the same conductivity or Seebeck coefficient.", "The values without an axis are for grains of all orientations side by side.", "While one sign of carrier conducts, the coefficient depends on how the relaxation time changes with energy, and not on its length. The second set of values has scattering in proportion to the density of states, which in doped crystals missed measurements by more, nearly always falling short, and sometimes had the wrong sign.", "Doping only moves the Fermi level in the static crystal's bands, which is crude at 10²¹ per cm³. Phonon drag and polarons are left out, and whether the crystal can be so doped or so heated isn't calculated.", "The remaining notes are on the crystal's structure and ground state.", "The gap in r²SCAN+rVV10 is typically 20 to 30% too narrow, by our tests."], "values": {"net_doping_per_cm3": [1e+18, 1e+19, 1e+20, 1e+21], "seebeck_coefficient_microvolt_per_K": {"300 K": [-408, -217, -72, -47], "600 K": [-504, -309, -139, -82], "900 K": [-578, -382, -206, -112]}, "seebeck_coefficient_with_scattering_by_density_of_states_microvolt_per_K": {"300 K": [-356, -170, -38, 6], "600 K": [-443, -248, -76, 12], "900 K": [-496, -299, -115, 1]}, "seebeck_coefficient_by_axis_microvolt_per_K": {"a": {"300 K": [-404, -213, -68, -35], "600 K": [-497, -302, -132, -88], "900 K": [-572, -376, -201, -135]}, "b": {"300 K": [-409, -218, -71, -33], "600 K": [-503, -307, -136, -87], "900 K": [-577, -382, -206, -136]}, "c": {"300 K": [-409, -218, -73, -52], "600 K": [-506, -311, -142, -79], "900 K": [-580, -384, -206, -102]}}, "conductivity_over_relaxation_time_1e18_per_ohm_m_s": {"300 K": [0.067, 0.66, 6.0, 37], "600 K": [0.062, 0.61, 5.6, 36], "900 K": [0.054, 0.54, 5.0, 34]}, "conductivity_over_relaxation_time_by_axis_1e18_per_ohm_m_s": {"a": {"300 K": [0.037, 0.36, 3.1, 15], "600 K": [0.033, 0.32, 2.8, 16], "900 K": [0.028, 0.27, 2.5, 17]}, "b": {"300 K": [0.029, 0.28, 2.6, 14], "600 K": [0.026, 0.26, 2.4, 14], "900 K": [0.023, 0.23, 2.1, 14]}, "c": {"300 K": [0.14, 1.3, 12, 82], "600 K": [0.13, 1.3, 12, 78], "900 K": [0.11, 1.1, 10, 72]}}, "undoped_seebeck_coefficient_microvolt_per_K": {"900 K": -647}, "undoped_seebeck_coefficient_with_scattering_by_density_of_states_microvolt_per_K": {"900 K": -787}, "undoped_seebeck_coefficient_by_axis_microvolt_per_K": {"a": {"900 K": -580}, "b": {"900 K": -378}, "c": {"900 K": -733}}, "undoped_conductivity_over_relaxation_time_1e18_per_ohm_m_s": {"900 K": 0.0017}, "undoped_conductivity_over_relaxation_time_by_axis_1e18_per_ohm_m_s": {"a": {"900 K": 0.00091}, "b": {"900 K": 0.00085}, "c": {"900 K": 0.0034}}, "undoped_carriers_of_each_sign_per_cm3": {"900 K": 2.8e+16}, "fermi_level_above_the_conduction_band_bottom_eV": {"300 K": [-0.06, 0.01, 0.14, 0.42], "600 K": [-0.17, -0.05, 0.12, 0.4], "900 K": [-0.32, -0.14, 0.07, 0.37]}, "conductivity_mass_in_electron_masses": {"300 K": [0.42, 0.42, 0.47, 0.76], "600 K": [0.46, 0.46, 0.5, 0.78], "900 K": [0.52, 0.52, 0.57, 0.82]}, "seebeck_mass_in_electron_masses": {"300 K": [0.52, 0.52, 0.53, 1.6], "600 K": [0.54, 0.55, 0.59, 1.4], "900 K": [0.64, 0.65, 0.72, 1.4]}, "highest_power_factor_over_relaxation_time_1e10_W_per_m_K2_s": {"300 K": 8.2, "600 K": 24, "900 K": 43}, "doping_at_that_power_factor_per_cm3": {"300 K": 1e+21, "600 K": 1e+21, "900 K": 1e+21}, "seebeck_coefficient_at_that_power_factor_microvolt_per_K": {"300 K": -47, "600 K": -82, "900 K": -112}, "with_a_coefficient_of_at_least_100_microvolt_per_K": {"highest_power_factor_over_relaxation_time_1e10_W_per_m_K2_s": {"300 K": 3.7, "600 K": 12}, "doping_at_that_power_factor_per_cm3": {"300 K": 3e+19, "600 K": 2e+20}, "seebeck_coefficient_at_that_power_factor_microvolt_per_K": {"300 K": -134, "600 K": -101}}, "gap_of_these_bands_eV": 1.4}, "structure": {"cell": {"a": 10.384, "b": 8.283, "c": 6.199}, "sites": [["K", "8g", 0.1719, 0.3526, 0.25], ["Ag", "4a", 0, 0, 0], ["Sb", "4c", 0, 0.7338, 0.25]], "relaxed_in": "r²SCAN+rVV10", "starting_structure": "a measured one from the Crystallography Open Database"}, "ground_state": {"method": "r²SCAN+rVV10", "program": "dft", "energy_above_hull_meV_per_atom": 0, "magnetic_order": "none"}, "notes_on_the_results": {"notes": ["The bands have a gap of 1.40 eV, against a gap of 1.43 eV without spin–orbit coupling.", "Within 0.3 eV of their bottom, the conduction bands have minima at Γ (one valley).", "The undoped values hang on the gap, and the coefficient above all on the assumption that electrons and holes have the same relaxation time. At 900 K they hold only for a perfect crystal, since a real one's defects can outnumber so few carriers. At 300 and 600 K the gap is too wide for the sums to give them.", "The highest power factor is sought among the dopings of 10¹⁷ to 10²¹ per cm³ that give the coefficient the carriers' own sign, and leave the Fermi level within 0.5 eV of the gap. At 300, 600 and 900 K it is still rising at one of those limits. At 300 and 600 K its coefficient is under 100 μV/K in size, so the carriers' own conduction of heat would leave a poor thermoelectric.", "The remaining notes are on the crystal's structure and ground state.", "The crystal's relaxation began in space group C222_1 with 8 atoms in the primitive cell, and ended within 0.03 Å of the higher symmetry of space group Cmcm."]}, "run_times": {"this_property": ["r²SCAN single point, 2 runs (8 atoms): 9 s (36 k-points) and 12 s (144 k-points) on 4 vCPUs (AMD EPYC).", "r²SCAN single point with band energies, 2 runs (8 atoms, 36 k-points): 9 s (bands at 32 k-points) and 15 s (bands at 67 k-points) on 4 vCPUs (AMD EPYC).", "r²SCAN+SOC single point with band energies, 3 runs (8 atoms, 36 k-points): from 11 s (bands at 32 k-points) to 24 s (bands at 130 k-points) on 16 vCPUs (AMD EPYC), summing to 46 s.", "BoltzTraP2, band interpolation and Boltzmann transport (8 atoms, 9 bands, 170 irreducible k-points): 5 s on 4 vCPUs (AMD EPYC).", "BoltzTraP2, band interpolation and search for valleys (8 atoms, 9 bands, 170 irreducible k-points): 3 s on 4 vCPUs (AMD EPYC).", "Together these used 16 vCPU-minutes."]}}